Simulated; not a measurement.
{"formula": "BaPtH4", "space_group": "Immm", "property": "lattice thermal conductivity", "of": {"temperature_K": 300}, "method": {"name": "the phonons' Boltzmann equation with three-phonon, four-phonon and isotope scattering, and wave-like tunnelling between branches, on forces from r²SCAN", "program": "The DFT code, and phono3py 4.13, with our own scripts for the force constants, the four-phonon rates and the isotopes' scattering", "known_error": "In our test of r²SCAN near 300 K on 44 crystals that are bonded in three dimensions, it lay typically 13% above single crystals' measured values and 50% above polycrystals', and one in ten was off by a factor of 2. None of those was a metal or a magnet, or held hydrogen. Our first tests had four-phonon rates from the quartic constants alone. With this record's method, on r²SCAN's or r²SCAN+rVV10's forces from the DFT code, 68 crystals' conductivities near 300 K lay a median of 12% above their measured values, and missed them by a factor of 1.3 on average. Most of those have no molecular ion."}, "notes": ["The crystal is taken as perfectly ordered, and any mixing of its elements on one kind of site, as in a solid solution, would usually lower the conductivity, and greatly if their masses differ widely.", "The conductivity is a mean over directions, for the perfect lattice as it is at 0 K, whether or not that survives to this temperature.", "The force constants were fitted to the forces in 156 randomly displaced supercells, with Born charges found by perturbation theory with r²SCAN.", "The strongest bonds set the cubic forces' share, which says little of a loosely held atom.", "The carriers' medians are weighted by the heat that each mode carries, and that of the free path needn't be the product of the other two. These medians follow whichever modes still carry the heat, so more scattering can raise them.", "Branches are counted from the lowest at each wavevector.", "The phonons' mesh has 2,002 wavevectors, and a listed mode's share of the heat is that of all its equivalent wavevectors together. The modes nearest Γ also stand for the longer waves that the mesh misses, so their shares, and those of the lowest frequencies, depend on the mesh.", "Tunnelling between branches is in the conductivity, and is left out of the shares of the heat and of the medians.", "The grains' walls are taken to scatter every phonon. The values by axis within one grain include tunnelling.", "Hydrogen's zero-point motion is large, and its effect on the force constants is left out. In our test, r²SCAN gave LiH 1.5 times its measured conductivity, and NaH 3 times a pressed pellet's.", "Wavevectors q are in the reciprocal axes of the conventional cell.", "The values leave out spin–orbit coupling.", "The remaining notes are on the crystal's structure and ground state.", "The gap in r²SCAN is typically 20 to 30% too narrow, by our tests.", "With spin–orbit coupling a gap in r²SCAN is usually too narrow, so it needn't be nearer the real one than the gap without."], "structure": {"cell": {"a": 4.562, "b": 5.042, "c": 7.422}, "sites": [["Ba", "2a", 0, 0, 0], ["Pt", "2c", 0.5, 0.5, 0], ["H", "8l", 0, 0.2337, 0.3462]], "relaxed_in": "r²SCAN", "starting_structure": "a calculated one from the Alexandria database"}, "values": {"conductivity_W_per_m_K": 5.2, "conductivity_by_axis_W_per_m_K": {"a": 4.5, "b": 5.7, "c": 5.5}, "isotopically_pure_conductivity_W_per_m_K": 5.3, "conductivity_in_100_nm_grains_W_per_m_K": 4.0, "conductivity_by_axis_within_one_100_nm_grain_W_per_m_K": {"a": 3.5, "b": 4.3, "c": 4.1}, "frequency_below_which_heat_is_carried_in_100_nm_grains_cm-1": {"50%": 55, "90%": 95}, "percent_of_heat_by_the_lowest_three_branches_in_100_nm_grains": 80, "lattice_thermal_diffusivity_mm2_per_s": 3.5, "isochoric_heat_capacity_MJ_per_m3_K": 1.51, "heat_carriers": {"median_free_path_nm": 22, "median_speed_km_per_s": 1.5, "median_lifetime_ps": 14, "percent_of_heat_capacity_that_carries_half_the_heat": 6.8}, "frequency_below_which_heat_is_carried_cm-1": {"50%": 51, "90%": 89}, "percent_of_heat_by_frequency_cm-1": {"0 to 20": 13, "20 to 40": 20, "40 to 60": 31, "60 to 80": 22, "80 to 100": 7, "100 to 120": 4, "over 120": 3}, "percent_of_heat_by_branch": {"1": 27, "2": 27, "3": 30, "4": 4, "5": 4, "6": 6, "7 to 18": 1}, "modes_that_carry_the_most_heat": [{"branch": 2, "at": "q = (1/13, 1/11, 0)", "equivalent_wavevectors": 4, "frequency_cm-1": 13, "speed_km_per_s": 1.6, "lifetime_ps": 190, "percent_of_heat": 1.4}, {"branch": 3, "at": "q = (1/13, 1/11, 1/7)", "equivalent_wavevectors": 8, "frequency_cm-1": 29, "speed_km_per_s": 2.8, "lifetime_ps": 26, "percent_of_heat": 1.2}, {"branch": 3, "at": "q = (1/13, 0, 0)", "equivalent_wavevectors": 2, "frequency_cm-1": 18, "speed_km_per_s": 3.1, "lifetime_ps": 72, "percent_of_heat": 1.1}, {"branch": 3, "at": "q = (0, 1/11, 1/7)", "equivalent_wavevectors": 4, "frequency_cm-1": 26, "speed_km_per_s": 2.9, "lifetime_ps": 39, "percent_of_heat": 1.0}, {"branch": 3, "at": "q = (0, 1/11, 0)", "equivalent_wavevectors": 2, "frequency_cm-1": 19, "speed_km_per_s": 3.0, "lifetime_ps": 60, "percent_of_heat": 1.0}, {"branch": 1, "at": "q = (0, 0, 1/7)", "equivalent_wavevectors": 2, "frequency_cm-1": 10, "speed_km_per_s": 1.5, "lifetime_ps": 220, "percent_of_heat": 0.9}, {"branch": 1, "at": "q = (1/13, 1/11, 1/7)", "equivalent_wavevectors": 8, "frequency_cm-1": 16, "speed_km_per_s": 1.5, "lifetime_ps": 67, "percent_of_heat": 0.9}, {"branch": 3, "at": "q = (1/13, 0, 1/7)", "equivalent_wavevectors": 4, "frequency_cm-1": 26, "speed_km_per_s": 3.0, "lifetime_ps": 30, "percent_of_heat": 0.8}], "heat_capacity_weighted_anharmonic_linewidth_percent_of_frequency": 3.0, "cubic_forces_at_classical_thermal_displacements_percent_of_harmonic": 20, "four_phonon_percent_of_heat_carrying_phonons_scattering": 12, "tunnelling_percent_of_conductivity": 2}, "ground_state": {"method": "r²SCAN", "program": "dft", "energy_above_hull_meV_per_atom": 0, "magnetic_order": "none"}, "notes_on_the_results": {"notes": ["The isotopes' scattering is by Tamura's formula, with each atom's density of modes from our own sum over 55,555 wavevectors, in place of phono3py's widths.", "The four-phonon rates are our own sum of the golden rule. Beside the quartic constants, their amplitude has the cubic ones in second order, which cancel much of the quartic term where stiff bonds swing.", "Resonances, which the three-phonon rates already count, are subtracted from the four-phonon ones, and a rate that then falls below zero is set to zero. Setting those rates to zero raises the mean linewidth by at least 23%.", "The conductivity would be 17% higher without four-phonon scattering, and 3% lower in the relaxation-time approximation.", "Our own correction for the longest sound waves, which phono3py's mesh samples poorly, gives 6% of the conductivity.", "By the fitted force constants, the lowest optical mode at Γ is 83 cm⁻¹, moving the atoms mostly along b, with 59% of its kinetic energy on Ba and 40% on Pt; and the lowest mode of the waves that double the cell, at the zone-boundary point q = (0, 0, 1), is 42 cm⁻¹, moving the atoms mostly along b, with 71% of its kinetic energy on Pt and 28% on Ba. A mode can be low because its atoms are heavy, so these shares needn't show which atom is held most loosely.", "A separate calculation of its harmonic spectrum, by frozen waves, found no imaginary mode at its own wavevectors."]}, "run_times": {"this_property": ["Drawing of randomly displaced supercells: 1 s on 4 vCPUs (AMD EPYC).", "r²SCAN single point, 146 runs: from 7 s (24 atoms, 16 k-points) to 22 s (30 atoms, 16 k-points) on 4 vCPUs (Intel Xeon), summing to 28 min.", "r²SCAN single point, 14 runs: from 6 s (18 atoms, 75 k-points) to 19 s (30 atoms, 50 k-points) on 16 vCPUs (Intel Xeon), summing to 2.5 min.", "r²SCAN DFPT permittivity and Born charges with their ground state (6 atoms, 192 k-points, further k-points of its own for the field's response): 20 s on 4 vCPUs (Intel Xeon).", "phono3py and our own script, phonon Boltzmann transport with three-phonon scattering and randomly sampled four-phonon processes, after a fit of force constants to given forces (6 atoms, 2,002 three-phonon q-points): 18 min on 16 vCPUs (AMD EPYC).", "Together these used 7.5 vCPU-hours."]}}